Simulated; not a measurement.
{"formula": "Ba2BiZnS5", "space_group": "Cmc2_1", "property": "orbital make-up of the electronic states", "method": {"name": "r²SCAN+rVV10, with Löwdin's projections of the states", "program": "our DFT code", "known_error": "In our tests on 61 crystals, our DFT code and VASP agreed within 0.05 eV on a centre and 1 point on a share nine times in ten, but another choice of orbitals often changes a share by 10 to 60% of itself, and typically moves a centre by 0.1 eV, or by 0.3 for an early metal's d and 0.7 for a metal's p."}, "notes": ["Our DFT code projects the states on free atoms' orbitals, made orthogonal by Löwdin's method, and our own script averages over energy, so counts and shares are approximate.", "A shell's centre is the mean energy of the middle 80% of its filled states, over all its element's atoms, and its marks are the means around their 10% and 90% points. Its count includes its share of the bonds, so a formally empty shell has one too.", "In our tests against measurement (in arXiv:1505.05245 and arXiv:2007.11150), r²SCAN put the d states of Zn and Cd 1.6 to 3.2 eV too high.", "Energies are from the Fermi level, and states are counted down to −17 eV. A shell may have gaps between its marks, so its centre is a mean and needn't be a level. Weight in a distant band can pull a mark far out, and the centre too.", "Densities of states are of both spins, and are converged to about 5%, except beside narrow peaks and in dips. Those at the Fermi level are averaged over about 0.1 eV, so beside a steep edge they take in its tail.", "The rest of the states lies in shells that aren't named, such as most elements' outer s, or in no orbital, as between the atoms. Most metals' empty p shells aren't projected on, so their neighbours' counts and shares take in part of that weight.", "The empty d shell of Ba is projected on for the shares, and not for the counts.", "The d shell of Ba is wide enough to take in part of the neighbours' states, so its weight at the Fermi level can be too high.", "These states are calculated without spin–orbit coupling, which would split Ba 5p and Bi 6p."], "structure": {"cell": {"a": 4.122, "b": 17.657, "c": 12.844}, "sites": [["Ba", "4a", 0, 0.109, 0], ["Ba", "4a", 0, 0.1293, 0.3646], ["Bi", "4a", 0, 0.2038, 0.6637], ["Zn", "4a", 0, 0.4482, 0.2623], ["S", "4a", 0, 0.0394, 0.672], ["S", "4a", 0, 0.2892, 0.0214], ["S", "4a", 0, 0.3143, 0.3127], ["S", "4a", 0, 0.3511, 0.68], ["S", "4a", 0, 0.4926, 0.9199]], "relaxed_in": "r²SCAN+rVV10", "starting_structure": "a calculated one from the Alexandria database"}, "values": {"filled_shells": {"Ba 5p": {"electrons_per_atom": 6.0, "centre_eV": -11.67, "lower_mark_eV": -12.6, "upper_mark_eV": -10.6}, "Bi 6s": {"electrons_per_atom": 1.9, "centre_eV": -10.19, "lower_mark_eV": -13.6, "upper_mark_eV": -4.1}, "Bi 6p": {"electrons_per_atom": 2.2, "centre_eV": null, "lower_mark_eV": null, "upper_mark_eV": -2.4}, "Zn 3d": {"electrons_per_atom": 10.0, "centre_eV": -5.93, "lower_mark_eV": -6.1, "upper_mark_eV": -5.5}, "S 3p": {"electrons_per_atom": 5.1, "centre_eV": -1.63, "lower_mark_eV": -4.0, "upper_mark_eV": -0.4}}, "states_at_the_fermi_level_per_eV_per_atom": 0.56, "mean_states_per_eV_per_atom_in_ranges_from_the_fermi_level": {"−1.5 to 0 eV": 1.11, "−0.3 to 0 eV": 0.65, "0 to 0.3 eV": 0.37, "0 to 1.5 eV": 0.075}, "shares_at_the_fermi_level_percent": {"S 3p": 82, "Bi 6s": 10, "Ba 5d": 3, "Zn 3d": 1, "Bi 6p": 1, "the rest": 3}, "states_at_the_fermi_level_per_eV_per_atom_of_its_element": {"Ba 5d": 0.087, "Bi 6s": 0.51, "Bi 6p": 0.037, "Zn 3d": 0.063, "S 3p": 0.83}}, "ground_state": {"method": "r²SCAN+rVV10", "program": "our DFT code", "energy_above_hull_meV_per_atom": 95, "magnetic_order": "none"}, "notes_on_the_results": {"notes": ["Part of Bi 6p lies far down, among the s bands, which pull its lower mark down to −12.1 eV, and can pull its centre too, which comes out at −4.51 eV, so neither is given as a value.", "Within 1.5 eV of the Fermi level the density of states, per eV and atom and averaged over about 0.1 eV, is highest (1.66) at −0.90 eV. It stays above half of that from −1.83 to −0.38 eV, which reaches beyond those 1.5 eV. Within 1.5 eV of the Fermi level it is lowest (0.000) at +1.35 eV."]}, "run_times": {"this_property": ["Our DFT code, r²SCAN+rVV10 single point with density of states, 2 runs (18 atoms, 243 k-points, 1,280-point k-mesh for the density of states): 1.9 to 2.4 min each on 16 vCPUs (AMD EPYC).", "Of these, the runs added for the analysis of the shells (methods run: r²SCAN+rVV10) used 30 vCPU-minutes.", "Of these, the runs added for the analysis of the Fermi level (methods run: r²SCAN+rVV10) used 38 vCPU-minutes.", "A calculation may also rest on runs that weren't added for it."]}}